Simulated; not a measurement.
{"formula": "MnH2I2", "space_group": "C2/m", "property": "magnetic ordering temperature, exchange couplings and magnons", "method": {"name": "r²SCAN+U+rVV10 (U = 1.7 eV on Mn) fit to collinear orders' energies, with a classical Monte Carlo", "program": "The DFT code and UppASD 6.0.2", "known_error": "On oxides and fluorides with a U it was mostly too low, and came within a quarter of the measured ordering temperature for 7 of 9 in our first test but only 1 of 11 in a second, where it gave 0.1 to 2 times the measured one, and it was far too high for a ferromagnetic iodide."}, "notes": ["These values belong to the calculated collinear order, which may well not be the real one, and another order would have others.", "The couplings are from the energies of collinear orders, with the relaxed crystal held. 20 runs were made, in cells of up to 20 atoms. The k-meshes have 20 to 48 points.", "The model leaves out anisotropy, which can hold a collinear order against a small gain.", "The Curie–Weiss temperature is much rougher than an ordering temperature, and can have the wrong sign where couplings compete.", "A coupling's neighbours are the number of such pairs that an atom of its first site has, on average.", "With the same couplings, quantum spins S would have mean-field and Curie–Weiss temperatures (S + 1)/S times as large as these classical ones.", "With a U the couplings and magnons may still be too strong. Classical spins order too low, which can hide that in the temperature.", "The values leave out spin–orbit coupling.", "The remaining notes are on the crystal's structure and ground state.", "In our tests on five chlorides and bromides, the gap in r²SCAN with a U was up to 1.5 eV too narrow.", "With spin–orbit coupling a gap in r²SCAN+U+rVV10 is usually too narrow, so it needn't be nearer the real one than the gap without.", "r²SCAN+U+rVV10 can choose the wrong magnetic order, or give one to a crystal that really has none."], "caution": "Some of these results are doubtful; see the notes after them.", "structure": {"cell": {"a": 7.171, "b": 4.147, "c": 8.98, "beta": 90.4}, "sites": [["Mn", "2a", 0, 0, 0], ["H", "4i", 0.0433, 0, 0.5231], ["I", "4i", 0.3319, 0, 0.8142]], "relaxed_in": "r²SCAN+U+rVV10 (U = 1.7 eV on Mn)", "starting_structure": "a calculated one from the Alexandria database"}, "values": {"curie_temperature_K": null, "mean_field_temperature_K": null, "curie_weiss_temperature_K": 9.7, "model_keeps_the_order": false, "magnon_bandwidth_meV": null, "mean_spins_with_what_they_induce_μB": {"Mn": 5.0}, "chief_couplings": [{"pair": "Mn–Mn", "distance_Å": 4.14, "neighbours": 2, "J_meV": 0.83}, {"pair": "Mn–Mn", "distance_Å": 4.14, "neighbours": 4, "J_meV": 0.82}, {"pair": "Mn–Mn", "distance_Å": 7.18, "neighbours": 6, "J_meV": -0.09}, {"pair": "Mn–Mn", "distance_Å": 8.29, "neighbours": 6, "J_meV": -0.31}]}, "ground_state": {"method": "r²SCAN+U+rVV10", "program": "dft", "energy_above_hull_meV_per_atom": 15, "magnetic_order": "ferromagnetic", "kind_of_order_is_decided_in_this_method": false}, "notes_on_the_results": {"notes": ["They are fitted to E = −Σ J e·e over pairs of unit vectors, so a positive J favours parallel spins. There are 7 couplings, out to 9.0 Å, which take in those of longer bonds. Of the couplings, 1 is too small to tell from none, and taken as none. The fit misses the energies by 0.04 meV per spin, where those energies span 3.0 meV per spin. So large a misfit could hide weak couplings that matter, so the results are rough.", "All of one atom's couplings add up to: Mn +2.52 meV.", "Cooled in UppASD, the model ends in a spiral or canted state, 0.36 meV per spin below this order. That gain is 22.3% of the cooled state's energy. In that state the Mn–Mn pairs at 4.14 Å that are parallel in this order have a mean cosine of +0.64, and the Mn–Mn pairs at 8.29 Å that are parallel in this order have a mean cosine of −0.07.", "In a classical Monte Carlo (UppASD) the cooled state orders at 2.3 K, against 12 K in mean field. Since that state isn't the collinear order that was calculated, neither of its temperatures is given as a value. In one direction its order has next to no stiffness, since its layers or chains are hardly coupled or since couplings cancel, and a lone layer or chain of such spins never quite orders. So the Monte Carlo's figure is only an estimate: the temperature at which the order spreads across the finite sample that was simulated, or across one of its layers. Whether and where the real crystal orders would depend on its anisotropy and on quantum fluctuations, which are left out.", "The remaining notes are on the crystal's structure and ground state.", "The magnetic order is undecided, since the lowest states are too close to rank with confidence."]}, "run_times": {"this_property": ["r²SCAN+U+rVV10 single point, 16 runs (spin-polarised): from 5 s (10 atoms, 48 k-points) to 18 s (20 atoms, 20 k-points) on 16 vCPUs, summing to 2.9 min.", "r²SCAN+U+rVV10 single point, 4 runs (10 atoms, spin-polarised): from 10 s to 15 s (both of those: 36 k-points) on 4 vCPUs (Intel Xeon), summing to 51 s.", "UppASD, classical Heisenberg Monte Carlo temperature scan with the model's ground state (1 spin and 9 couplings per cell, supercells of some thousands of spins): 40 s on 16 vCPUs (Intel Xeon).", "Together these used 60 vCPU-minutes."]}}